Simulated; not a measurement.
{"formula": "Na6CoF8", "space_group": "Fm-3m", "property": "electric field gradients and quadrupole couplings", "method": {"name": "r²SCAN+U (U = 2.3 eV on Co)", "program": "dft", "known_error": "In our tests on 74 crystals, none a known magnet or with a U, 83 quadrupole couplings lay typically 10% from the measured ones, but small ones can be far off, and in four salts with nearly degenerate d orbitals Fe's Mössbauer splittings were mostly 1.6 to 3 times too large."}, "notes": ["The gradients are for atoms at rest. Vzz is the tensor's principal value of largest size. A coupling is the size of eQVzz/h, for the isotope's tabulated quadrupole moment Q (Stone, IAEA, INDC(NDS)-0833, 2021). A site's number counts its element's sites in the structure's order.", "The gradients are those of the magnetic state, whose order, uneven filling of the orbitals or slight distortion can give a site a gradient or an asymmetry that the structure's symmetry forbids. Where it makes a site's atoms differ, the largest is given. An NQR line leaves out the hyperfine field of that order, which would split it.", "The remaining notes are on the crystal's structure and ground state.", "In our tests on five chlorides and bromides, the gap in r²SCAN with a U was up to 1.5 eV too narrow. We have tested no fluoride, whose gap may be several eV too narrow.", "r²SCAN+U can choose the wrong magnetic order, or give one to a crystal that really has none."], "caution": "The crystal's structure or ground state is in some doubt; see the notes after the results.", "structure": {"cell": {"a": 9.17}, "sites": [["Na", "24d", 0, 0.25, 0.25], ["Co", "4a", 0, 0, 0], ["F", "8c", 0.25, 0.25, 0.25], ["F", "24e", 0.2232, 0, 0]], "relaxed_in": "r²SCAN+U (U = 2.3 eV on Co)", "starting_structure": "a calculated one, made by putting other elements into a structure from the Materials Project or the Crystallography Open Database and relaxing it with the learned potential PET-OMat"}, "values": {"sites": {"Na": {"Vzz_1e21_V_per_m2": 0.52, "asymmetry": 0.68, "Vzz_axis": "along ⟨110⟩", "isotope": "23Na", "quadrupole_coupling_size_MHz": 1.31, "highest_NQR_line_MHz": 0.704}, "Co": {"Vzz_1e21_V_per_m2": 9.99, "asymmetry": 0.0, "isotope": "59Co", "quadrupole_coupling_size_MHz": 101, "highest_NQR_line_MHz": 21.7}, "F1": {"Vzz_1e21_V_per_m2": -0.014, "asymmetry": 0.0}, "F2": {"Vzz_1e21_V_per_m2": 3.68, "asymmetry": 0.2}}}, "ground_state": {"method": "r²SCAN+U", "program": "dft", "energy_above_hull_meV_per_atom": 5, "magnetic_order": "ferromagnetic", "kind_of_order_is_decided_in_this_method": false}, "notes_on_the_results": {"notes": ["The remaining notes are on the crystal's structure and ground state.", "The magnetic order is undecided, since the lowest states are too close to rank with confidence.", "The electrons with a U may settle in several states, and this is the lowest that a search found in this cell."]}, "run_times": {"this_property": ["r²SCAN+U single point with electric field gradients (15 atoms, 6×6×6 k-mesh, spin-polarised): 21 s on 4 vCPUs (AMD EPYC)."]}}